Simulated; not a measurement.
{"material": "amorphous SiO₂/largely crystalline HfO₂ with an oxide layer of 75% Tl and 25% Lu", "family": "dipole layers between amorphous silica and largely crystalline hafnia", "design": {"dopant": "Tl", "codopant": "Lu", "share": 25}, "added_cations_1e14_per_cm2": {"Lu": 1.81, "Tl": 5.44}, "method": "Learned potentials made this structure. NEP89 quenched the two films, and PET-MAD relaxed them, and then, with every mass set to 25 u, melted the middle of the stack at 5000 K, held it at 3200 K for 4.5 ps, cooled it to 1400 K in 9 ps and then to 100 K, and relaxed it. r²SCAN at 500 eV (PAW, Γ point, dipole correction) then relaxed it for up to 12 steps, towards 0.12 eV/Å. Atoms tagged 0 stayed where the potentials put them, and those tagged 2 moved as one body. The undoped stacks' and crystalline oxides' values were calculated beforehand in the DFT code, with the same PAW files. A threshold shift is the vacuum step of a blank, which is the same stack with a layer of HfO₂, less this stack's.", "check_against_measurements": "This method missed its check: for six elements, differences between mean shifts were 0.32 V off, where 0.25 was allowed and predicting no change gives 0.44. That supports a large change's direction, and not its size. The other quantities are unchecked. No measured shift was compared for Lu. No measured shift was compared for Tl.", "limits": "There is no silicon channel, gate metal or fixed charge, and the layer was put at the interface by hand. The potentials have no explicit long-range electrostatics. PET-MAD's energies favour large dipoles more than r²SCAN's do, so it probably exaggerates differences between layers. The slab's free faces can set its gap. The melt's height is fixed by an assumed volume for each oxide, which the added thickness mostly repeats.", "note": "This is one small glass. Its step scatters from glass to glass by 0.6 to 1.2 V, depending on the layer, so only the mean of many is a prediction. A state's shares are as the DFT code divides it among the atoms, and another division would give other shares.", "zero_of_the_shifts": "The blank only adds HfO₂ to HfO₂, which should shift nothing, yet its vacuum step lies 0.26 ± 0.05 V from that of the stack with no layer, for an unknown cause. So the zero of these shifts is unsure by about that much, and those from the blank were mostly more negative than the measured ones.", "threshold_shift_of_all_cells_V": {"mean": -0.872, "standard_error": 0.071, "cells": 125, "mean_from_the_stack_with_no_layer": -0.607}, "r2SCAN": {"vacuum_step_hafnia_less_silica_eV": 0.646, "slab_gap_eV": 3.006, "highest_filled_state_shares": {"Si": 0.0, "O": 0.58, "Hf": 0.06, "Tl": 0.37, "Lu": 0.0}, "lowest_empty_state_shares": {"Si": 0.13, "O": 0.49, "Hf": 0.04, "Tl": 0.31, "Lu": 0.02}, "threshold_shift_V": -2.728, "largest_force_left_eV_per_angstrom": 0.12, "dopants": {"Lu": {"effective_coordination_number": 4.1, "oxygen_bond_angstrom": 2.14, "share_of_its_oxygens_on_Si": 0.62, "share_of_its_oxygens_on_Hf": 0.38}, "Tl": {"effective_coordination_number": 3.84, "oxygen_bond_angstrom": 2.639, "share_of_its_oxygens_on_Si": 0.48, "share_of_its_oxygens_on_Hf": 0.8}}, "Si_O_Si_bridges": 42, "oxygens_on_one_Si": 12, "O_O_bonds": 0}, "structure_from_the_learned_potentials": {"cell_angstrom": [10.5, 10.5, 29.0], "elements": "Si Si Si O O Si O Si O O O O O Si O Si O Si O O O Si O O Si O O O O O Si Si Si O Si Si O Si O O O O Si O Si O O O O O Si Si O O O Si Si O O O Si O O Si O O O O O O O O Hf O O O Hf O O O O O O O O O O O Hf Hf O O O O Hf O Hf Hf Hf Hf Hf O O O O Hf O Hf O Hf Hf O O O O Hf O O Hf O Hf Hf Hf O O Hf Hf O Hf Hf O O O O Hf O O O O O O O O O Tl O Tl Lu Tl O O O Tl O Lu O Tl Tl", "tags": "10000010011110101010001000001111110011000001101000111111111011110110100012221221221222211111122111212121121212221121112221122111221221211122122111111111111111", "positions_angstrom": [[5.262, 4.558, 14.161], [4.351, 6.326, 8.761], [2.448, 8.462, 7.912], [2.838, 4.144, 6.072], [7.627, 9.33, 5.214], [5.653, 1.527, 7.662], [5.258, 0.672, 8.938], [7.677, 0.293, 5.909], [6.146, 0.677, 6.342], [8.588, 3.725, 11.436], [6.002, 3.13, 14.262], [4.175, 6.018, 10.361], [6.886, 9.991, 11.942], [7.079, 5.138, 6.014], [6.181, 5.69, 14.906], [1.261, 4.443, 6.322], [4.175, 3.363, 10.778], [0.442, 7.311, 6.263], [4.545, 9.446, 10.715], [1.574, 8.473, 6.529], [0.241, 3.421, 5.521], [9.214, 2.897, 5.837], [9.054, 4.314, 9.149], [8.537, 1.519, 5.178], [8.112, 7.9, 5.844], [5.745, 7.101, 8.603], [7.882, 7.853, 7.465], [10.353, 6.924, 7.714], [0.512, 3.368, 10.292], [2.334, 2.516, 12.224], [0.077, 7.514, 9.285], [0.543, 9.897, 14.237], [7.949, 4.74, 10.266], [0.354, 6.05, 10.014], [7.291, 6.694, 8.454], [4.309, 4.074, 6.751], [7.063, 7.742, 16.082], [6.716, 6.161, 16.408], [3.362, 9.729, 8.26], [4.557, 2.524, 7.063], [8.149, 4.062, 5.453], [8.451, 0.153, 7.327], [8.473, 1.536, 8.195], [9.577, 8.492, 10.083], [3.992, 10.414, 9.553], [7.405, 5.312, 7.606], [1.465, 8.354, 9.192], [3.285, 7.091, 7.826], [7.002, 2.208, 8.265], [9.685, 7.836, 5.41], [5.26, 10.061, 12.08], [9.666, 2.626, 10.811], [7.918, 6.374, 9.941], [5.111, 5.112, 12.619], [10.17, 1.635, 12.016], [1.086, 1.832, 12.953], [3.572, 1.995, 11.351], [9.029, 1.439, 9.786], [0.798, 2.745, 14.217], [4.376, 4.826, 8.185], [4.934, 4.743, 11.052], [6.384, 4.447, 10.367], [4.683, 1.123, 12.167], [0.164, 4.613, 9.288], [0.984, 4.418, 7.942], [2.995, 1.037, 10.17], [4.633, 9.226, 13.321], [9.368, 2.627, 7.435], [0.036, 0.413, 15.415], [7.318, 6.586, 5.28], [1.026, 5.926, 5.684], [5.529, 4.662, 5.825], [3.648, 1.126, 18.64], [3.765, 6.329, 21.999], [6.252, 1.082, 23.759], [3.765, 9.828, 22.001], [8.96, 0.569, 18.28], [6.294, 6.329, 21.802], [1.047, 6.325, 21.823], [7.613, 9.317, 18.377], [6.251, 4.58, 23.756], [3.453, 1.075, 23.819], [5.361, 0.317, 15.353], [8.692, 8.076, 23.822], [1.007, 4.575, 23.779], [6.252, 8.085, 23.752], [9.021, 2.822, 22.007], [9.926, 2.388, 17.839], [6.336, 10.089, 19.771], [3.584, 9.705, 15.0], [7.855, 0.607, 16.546], [5.056, 4.627, 20.16], [1.684, 8.89, 14.811], [6.294, 9.836, 21.798], [2.304, 6.326, 23.402], [5.595, 5.899, 17.538], [3.867, 8.221, 18.404], [1.358, 6.348, 19.667], [10.139, 1.074, 22.302], [4.119, 4.688, 18.533], [7.545, 9.827, 23.387], [4.35, 8.514, 16.348], [1.048, 9.827, 21.821], [2.801, 1.098, 15.604], [0.153, 6.277, 18.08], [2.303, 2.824, 23.402], [3.017, 6.403, 18.194], [10.136, 4.573, 22.305], [10.458, 8.024, 20.232], [7.545, 6.326, 23.389], [2.304, 9.826, 23.403], [9.021, 9.824, 22.005], [2.688, 9.871, 18.2], [2.322, 4.39, 19.568], [6.296, 2.825, 21.799], [1.024, 2.673, 19.671], [7.66, 1.073, 19.689], [4.966, 1.053, 20.18], [7.544, 2.823, 23.388], [3.452, 8.076, 23.818], [4.883, 4.578, 22.283], [9.696, 4.591, 17.76], [6.486, 9.656, 16.598], [1.049, 2.82, 21.82], [3.767, 2.827, 22.003], [1.153, 9.719, 19.726], [0.941, 2.081, 16.188], [8.096, 5.342, 16.774], [4.882, 8.08, 22.281], [4.884, 1.078, 22.282], [4.596, 2.829, 17.71], [1.008, 8.077, 23.779], [8.691, 4.573, 23.82], [2.433, 8.079, 19.897], [10.137, 8.076, 22.304], [10.252, 4.397, 19.889], [2.319, 1.09, 20.112], [5.201, 10.253, 18.05], [1.008, 1.078, 23.779], [8.694, 1.072, 23.821], [10.296, 1.017, 20.126], [9.022, 6.326, 22.01], [3.451, 4.578, 23.817], [3.865, 4.284, 14.935], [7.279, 3.405, 19.718], [2.029, 2.257, 17.893], [7.582, 6.729, 19.653], [4.574, 2.286, 15.641], [1.638, 5.435, 14.549], [1.491, 0.291, 13.192], [10.466, 9.82, 18.112], [0.478, 4.105, 16.354], [7.17, 7.545, 13.388], [5.196, 8.281, 19.938], [8.97, 9.908, 11.488], [9.81, 9.36, 13.316], [9.968, 8.034, 16.482], [8.291, 2.392, 14.71]]}, "structure_after_r2SCAN": {"cell_angstrom": [10.5, 10.5, 29.0], "elements": "Si Si Si O O Si O Si O O O O O Si O Si O Si O O O Si O O Si O O O O O Si Si Si O Si Si O Si O O O O Si O Si O O O O O Si Si O O O Si Si O O O Si O O Si O O O O O O O O Hf O O O Hf O O O O O O O O O O O Hf Hf O O O O Hf O Hf Hf Hf Hf Hf O O O O Hf O Hf O Hf Hf O O O O Hf O O Hf O Hf Hf Hf O O Hf Hf O Hf Hf O O O O Hf O O O O O O O O O Tl O Tl Lu Tl O O O Tl O Lu O Tl Tl", "tags": "10000010011110101010001000001111110011000001101000111111111011110110100012221221221222211111122111212121121212221121112221122111221221211122122111111111111111", "positions_angstrom": [[5.068, 4.301, 14.187], [4.351, 6.326, 8.761], [2.448, 8.462, 7.912], [2.838, 4.144, 6.072], [7.627, 9.33, 5.214], [5.653, 1.527, 7.662], [5.237, 0.686, 8.94], [7.677, 0.293, 5.909], [6.146, 0.677, 6.342], [8.595, 3.683, 11.406], [5.878, 2.92, 14.338], [4.178, 5.962, 10.358], [6.793, 9.872, 11.967], [7.079, 5.138, 6.014], [5.856, 5.485, 14.988], [1.261, 4.443, 6.322], [4.111, 3.277, 10.773], [0.442, 7.311, 6.263], [4.524, 9.382, 10.663], [1.574, 8.473, 6.529], [0.241, 3.421, 5.521], [9.214, 2.897, 5.837], [9.042, 4.328, 9.128], [8.537, 1.519, 5.178], [8.112, 7.9, 5.844], [5.745, 7.101, 8.603], [7.882, 7.853, 7.465], [10.353, 6.924, 7.714], [0.499, 3.332, 10.272], [2.278, 2.381, 12.293], [0.082, 7.493, 9.286], [0.43, 9.674, 14.196], [7.926, 4.7, 10.26], [0.358, 6.031, 10.01], [7.291, 6.694, 8.454], [4.309, 4.074, 6.751], [6.824, 7.444, 16.186], [6.394, 5.884, 16.504], [3.362, 9.729, 8.26], [4.557, 2.524, 7.063], [8.149, 4.062, 5.453], [8.451, 0.153, 7.327], [8.473, 1.536, 8.195], [9.546, 8.459, 10.031], [3.98, 10.404, 9.556], [7.405, 5.312, 7.606], [1.467, 8.337, 9.19], [3.285, 7.091, 7.826], [7.002, 2.208, 8.265], [9.685, 7.836, 5.41], [5.168, 9.936, 12.087], [9.674, 2.573, 10.82], [7.883, 6.338, 9.944], [5.006, 4.923, 12.65], [10.166, 1.536, 11.974], [1.024, 1.664, 12.996], [3.512, 1.918, 11.385], [9.017, 1.424, 9.766], [0.655, 2.509, 14.276], [4.376, 4.826, 8.185], [4.887, 4.654, 11.061], [6.361, 4.395, 10.397], [4.62, 1.014, 12.175], [0.149, 4.592, 9.29], [0.984, 4.418, 7.942], [2.95, 0.983, 10.177], [4.496, 9.058, 13.266], [9.368, 2.627, 7.435], [-0.139, 0.144, 15.376], [7.318, 6.586, 5.28], [1.026, 5.926, 5.684], [5.529, 4.662, 5.825], [3.348, 0.778, 18.648], [3.42, 5.964, 22.033], [5.907, 0.718, 23.792], [3.42, 9.464, 22.034], [8.691, 0.226, 18.382], [5.949, 5.964, 21.835], [0.702, 5.96, 21.856], [7.337, 9.008, 18.431], [5.906, 4.216, 23.789], [3.107, 0.71, 23.853], [5.235, 0.059, 15.328], [8.346, 7.712, 23.855], [0.661, 4.211, 23.812], [5.907, 7.721, 23.785], [8.676, 2.457, 22.041], [9.66, 2.042, 17.87], [6.016, 9.762, 19.816], [3.421, 9.468, 14.992], [7.653, 0.287, 16.59], [4.695, 4.284, 20.181], [1.546, 8.636, 14.738], [5.948, 9.471, 21.831], [1.958, 5.961, 23.436], [5.224, 5.687, 17.608], [3.572, 7.828, 18.401], [1.006, 6.027, 19.701], [9.794, 0.709, 22.335], [3.758, 4.352, 18.567], [7.199, 9.462, 23.42], [4.136, 8.258, 16.336], [0.703, 9.462, 21.855], [2.648, 0.792, 15.677], [-0.207, 5.943, 18.111], [1.958, 2.46, 23.435], [2.642, 6.056, 18.176], [9.791, 4.209, 22.338], [10.154, 7.669, 20.256], [7.199, 5.962, 23.422], [1.958, 9.461, 23.436], [8.676, 9.46, 22.039], [2.421, 9.506, 18.237], [1.98, 4.058, 19.613], [5.951, 2.46, 21.833], [0.708, 2.331, 19.71], [7.36, 0.72, 19.778], [4.635, 0.7, 20.209], [7.199, 2.458, 23.422], [3.106, 7.711, 23.852], [4.538, 4.214, 22.316], [9.353, 4.253, 17.81], [6.245, 9.354, 16.671], [0.704, 2.456, 21.853], [3.422, 2.463, 22.037], [0.879, 9.364, 19.761], [0.663, 1.814, 16.252], [7.721, 4.997, 16.87], [4.537, 7.715, 22.314], [4.539, 0.714, 22.315], [4.308, 2.524, 17.743], [0.662, 7.713, 23.813], [8.345, 4.208, 23.853], [2.141, 7.714, 19.918], [9.792, 7.712, 22.338], [9.902, 4.03, 19.905], [2.003, 0.742, 20.112], [4.938, 9.979, 18.059], [0.663, 0.713, 23.812], [8.349, 0.708, 23.854], [9.983, 0.656, 20.154], [8.676, 5.961, 22.043], [3.105, 4.213, 23.85], [3.637, 3.954, 14.866], [6.904, 3.047, 19.743], [1.754, 1.957, 17.927], [7.238, 6.408, 19.717], [4.404, 2.022, 15.679], [1.387, 5.161, 14.651], [1.391, 0.111, 13.191], [10.191, 9.47, 18.142], [0.15, 3.803, 16.398], [6.848, 7.309, 13.477], [4.878, 7.936, 19.926], [8.878, 9.831, 11.481], [9.719, 9.17, 13.23], [9.745, 7.725, 16.487], [7.803, 1.307, 14.342]]}, "run_times": ["melt and quench of 2 cells with the learned potential PET-MAD, 64 runs (158 atoms): 1,978 to 5,809 s each on 4 vCPUs (AMD EPYC, Intel Xeon).", "r²SCAN relaxation, 126 runs (158 atoms): 113 to 1,008 s each on 16 vCPUs (AMD EPYC, Intel Xeon).", "HSE06 single point, 3 runs (158 atoms): 393 to 486 s each on 16 vCPUs (AMD EPYC)."]}